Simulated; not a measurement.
{"material": "amorphous Si₀.₉Ti₀.₁O₁.₇₁N₀.₁₉ on GaN", "family": "amorphous insulators on GaN and silicon carbide", "design": {"channel": "GaN", "host": "Si", "guest": "Ti", "share": 0.1, "nitrogen": 0.1}, "what": "one periodic stack of amorphous Si₀.₉Ti₀.₁O₁.₇₁N₀.₁₉ and GaN(0001), with two interfaces", "formula": "Ga120Ti4H18N128O79Si37", "method": "Quenched from the melt with the learned potential PET-MAD, and partly relaxed in r²SCAN with the channel's inner planes held. The barriers use this stack's line-up, HSE06 edges for the channel, and dielectric-dependent PBE0 edges for the vibrating glass. The channel is two mirrored halves, whose backs are capped with hydrogen and face each other across a gap.", "check_against_measurements": {"summary": "Barriers for holes were compared with 18 photoemission values from three groups, mostly of simple oxides on GaN. A change of insulator within one group's values was 0.63 eV off, against 1.03 eV for predicting no change, but among the metal oxides alone it was hardly better than predicting no change. Barriers for electrons failed the same check (1.6 eV off, no better than no change), and oxynitrides, the interface's own dipole and the other properties are unchecked.", "properties": {"barrier for holes": {"bar": "missed, with an error in a change of 0.63 eV, where 0.5 was allowed and predicting no change gives 1.03", "least_change_taken_as_resolved": "0.65 eV"}}, "failed": {"barrier for electrons": "an error in a change of 1.63 eV, against a bar of 0.50 and 1.60 for predicting no change"}}, "known_limit": "Against 12 measured cases on GaN and SiC, ten of this method's conduction edges were within about 0.8 eV, as often high as low. MgO's was about 3 eV too low, and that of an oxide of Al and Ti 1.5 eV too high. So a change in the barrier for electrons between insulators was no better than predicting none.", "caveats": ["By our own rule, a cell is partly crystallised if its cations' strongest Bragg peak is over half a perfect crystal's. Glassy ones have 0.15 to 0.4 of it, and some lie between.", "The hybrid's gaps of these glasses can miss those of real films by about 2 eV either way. Silica's is 9.9 eV against a measured 8.9 (Afanas'ev and Stesmans, 2000), and MgO's barriers on GaN are 2.3 eV for holes and 0.1 for electrons, against a measured 1.2 and 2.8 (Supardan and colleagues, 2019)."], "against_photoemission": "This very pair wasn't compared. In the check's SiO₂ on GaN, the barrier for holes is within 0.1 eV of the median of 2 series of measurements (whose values span 1.2 eV). Nitrogen moves the valence edge, and this design may miss by another amount.", "quench_ps": 13.8, "partly_crystallised": false, "strongest_bragg_peak_of_the_cations": 0.225, "barriers_ev": {"electrons": 3.209, "holes": 1.041}, "r2scan_gap_at_one_k_point_ev": 1.592, "largest_force_left_ev_angstrom": 0.551, "structure_from_learned_potential": {"lattice_angstrom": [[9.567, 5.524, 0.0], [-9.567, 5.524, 0.0], [0.0, 0.0, 45.992]], "sites_fractional": [["Ga", 0.0029, 0.5031, 0.6088], ["Ga", 0.1733, 0.832, 0.6072], ["Ga", 0.0114, 0.0051, 0.6097], ["Ga", 0.178, 0.3383, 0.6085], ["Ga", 0.3307, 0.6695, 0.6105], ["Ga", 0.3551, 0.1624, 0.6113], ["Ga", 0.502, 0.5028, 0.608], ["Ga", 0.6661, 0.834, 0.611], ["Ga", 0.4931, 0.006, 0.6098], ["Ga", 0.6601, 0.3178, 0.611], ["Ga", 0.8291, 0.661, 0.6112], ["Ga", 0.8446, 0.1744, 0.6084], ["N", 0.1656, 0.6628, 0.5942], ["N", 0.3295, 0.9969, 0.5919], ["N", 0.1796, 0.1671, 0.5983], ["N", 0.3375, 0.5057, 0.5942], ["N", 0.5019, 0.839, 0.5985], ["N", 0.5051, 0.3377, 0.5958], ["N", 0.6702, 0.6733, 0.5955], ["N", 0.8403, 0.0017, 0.5998], ["N", 0.6764, 0.163, 0.595], ["N", 0.8292, 0.4949, 0.5971], ["N", 0.0003, 0.8319, 0.5989], ["N", 0.0089, 0.3368, 0.5955], ["Ga", 0.1669, 0.6657, 0.5526], ["Ga", 0.3332, 0.0004, 0.5515], ["Ga", 0.1699, 0.1671, 0.5541], ["Ga", 0.334, 0.5012, 0.5528], ["Ga", 0.4996, 0.8341, 0.5545], ["Ga", 0.5007, 0.3337, 0.5535], ["Ga", 0.667, 0.6673, 0.5534], ["Ga", 0.8336, 1.0, 0.5537], ["Ga", 0.6674, 0.1665, 0.5532], ["Ga", 0.832, 0.4988, 0.5543], ["Ga", 0.9999, 0.8323, 0.5541], ["Ga", 0.0015, 0.3346, 0.5531], ["N", 0.0, 0.5, 0.5397], ["N", 0.1667, 0.8333, 0.5397], ["N", 0.0, 0.0, 0.5397], ["N", 0.1667, 0.3333, 0.5397], ["N", 0.3333, 0.6667, 0.5397], ["N", 0.3333, 0.1667, 0.5397], ["N", 0.5, 0.5, 0.5397], ["N", 0.6667, 0.8333, 0.5397], ["N", 0.5, 0.0, 0.5397], ["N", 0.6667, 0.3333, 0.5397], ["N", 0.8333, 0.6667, 0.5397], ["N", 0.8333, 0.1667, 0.5397], ["Ga", 0.0, 0.5, 0.4971], ["Ga", 0.1667, 0.8333, 0.4971], ["Ga", 0.0, 0.0, 0.4971], ["Ga", 0.1667, 0.3333, 0.4971], ["Ga", 0.3333, 0.6667, 0.4971], ["Ga", 0.3333, 0.1667, 0.4971], ["Ga", 0.5, 0.5, 0.4971], ["Ga", 0.6667, 0.8333, 0.4971], ["Ga", 0.5, 0.0, 0.4971], ["Ga", 0.6667, 0.3333, 0.4971], ["Ga", 0.8333, 0.6667, 0.4971], ["Ga", 0.8333, 0.1667, 0.4971], ["N", 0.1667, 0.6667, 0.4832], ["N", 0.3333, 1.0, 0.4832], ["N", 0.1667, 0.1667, 0.4832], ["N", 0.3333, 0.5, 0.4832], ["N", 0.5, 0.8333, 0.4832], ["N", 0.5, 0.3333, 0.4832], ["N", 0.6667, 0.6667, 0.4832], ["N", 0.8333, 1.0, 0.4832], ["N", 0.6667, 0.1667, 0.4832], ["N", 0.8333, 0.5, 0.4832], ["N", 0.0, 0.8333, 0.4832], ["N", 1.0, 0.3333, 0.4832], ["Ga", 0.1667, 0.6667, 0.4406], ["Ga", 0.3333, 1.0, 0.4406], ["Ga", 0.1667, 0.1667, 0.4406], ["Ga", 0.3333, 0.5, 0.4406], ["Ga", 0.5, 0.8333, 0.4406], ["Ga", 0.5, 0.3333, 0.4406], ["Ga", 0.6667, 0.6667, 0.4406], ["Ga", 0.8333, 1.0, 0.4406], ["Ga", 0.6667, 0.1667, 0.4406], ["Ga", 0.8333, 0.5, 0.4406], ["Ga", 0.0, 0.8333, 0.4406], ["Ga", 1.0, 0.3333, 0.4406], ["N", 0.0, 0.5, 0.4267], ["N", 0.1667, 0.8333, 0.4267], ["N", 0.0, 0.0, 0.4267], ["N", 0.1667, 0.3333, 0.4267], ["N", 0.3333, 0.6667, 0.4267], ["N", 0.3333, 0.1667, 0.4267], ["N", 0.5, 0.5, 0.4267], ["N", 0.6667, 0.8333, 0.4267], ["N", 0.5, 0.0, 0.4267], ["N", 0.6667, 0.3333, 0.4267], ["N", 0.8333, 0.6667, 0.4267], ["N", 0.8333, 0.1667, 0.4267], ["Ga", 0.0, 0.5, 0.3842], ["Ga", 0.1667, 0.8333, 0.3842], ["Ga", 0.0, 0.0, 0.3842], ["Ga", 0.1667, 0.3333, 0.3842], ["Ga", 0.3333, 0.6667, 0.3842], ["Ga", 0.3333, 0.1667, 0.3842], ["Ga", 0.5, 0.5, 0.3842], ["Ga", 0.6667, 0.8333, 0.3842], ["Ga", 0.5, 0.0, 0.3842], ["Ga", 0.6667, 0.3333, 0.3842], ["Ga", 0.8333, 0.6667, 0.3842], ["Ga", 0.8333, 0.1667, 0.3842], ["N", 0.1667, 0.6667, 0.3703], ["N", 0.3333, 1.0, 0.3703], ["N", 0.1667, 0.1667, 0.3703], ["N", 0.3333, 0.5, 0.3703], ["N", 0.5, 0.8333, 0.3703], ["N", 0.5, 0.3333, 0.3703], ["N", 0.6667, 0.6667, 0.3703], ["N", 0.8333, 1.0, 0.3703], ["N", 0.6667, 0.1667, 0.3703], ["N", 0.8333, 0.5, 0.3703], ["N", 0.0, 0.8333, 0.3703], ["N", 1.0, 0.3333, 0.3703], ["H", 0.3333, 1.0, 0.3481], ["H", 0.1667, 0.1667, 0.3481], ["H", 0.3333, 0.5, 0.3481], ["H", 0.5, 0.8333, 0.3481], ["H", 0.6667, 0.6667, 0.3481], ["H", 0.6667, 0.1667, 0.3481], ["H", 0.8333, 0.5, 0.3481], ["H", 0.0, 0.8333, 0.3481], ["H", 1.0, 0.3333, 0.3481], ["Ga", 0.9994, 0.5033, 0.9977], ["Ga", 0.1667, 0.8386, 0.9977], ["Ga", 0.0002, 0.0079, 0.0008], ["Ga", 0.1796, 0.3527, 0.0019], ["Ga", 0.3259, 0.6532, 0.0008], ["Ga", 0.3364, 0.1734, 0.0013], ["Ga", 0.5086, 0.5036, 0.0006], ["Ga", 0.6571, 0.8343, 0.9979], ["Ga", 0.4995, 0.0034, 0.001], ["Ga", 0.6687, 0.3365, 0.004], ["Ga", 0.8363, 0.6713, 0.0011], ["Ga", 0.8349, 0.1743, 0.0007], ["N", 0.1662, 0.6705, 0.0125], ["N", 0.3341, 0.0036, 0.0137], ["N", 0.1685, 0.1766, 0.0138], ["N", 0.3489, 0.5049, 0.0175], ["N", 0.49, 0.8309, 0.0133], ["N", 0.5027, 0.3353, 0.0155], ["N", 0.6707, 0.6767, 0.0136], ["N", 0.8279, 0.0016, 0.0122], ["N", 0.6649, 0.1671, 0.0152], ["N", 0.8371, 0.5019, 0.0149], ["N", 0.0019, 0.8403, 0.0136], ["N", 0.0045, 0.339, 0.0137], ["Ga", 0.1664, 0.6674, 0.0556], ["Ga", 0.3332, 0.9999, 0.0563], ["Ga", 0.167, 0.1683, 0.0566], ["Ga", 0.3356, 0.5007, 0.0583], ["Ga", 0.4986, 0.8325, 0.0562], ["Ga", 0.4998, 0.3338, 0.0574], ["Ga", 0.6669, 0.6682, 0.0561], ["Ga", 0.832, 0.9995, 0.0558], ["Ga", 0.6662, 0.1663, 0.0574], ["Ga", 0.835, 0.5006, 0.057], ["Ga", 0.0006, 0.8341, 0.0562], ["Ga", 0.0007, 0.3346, 0.0563], ["N", 0.0, 0.5, 0.0704], ["N", 0.1667, 0.8333, 0.0704], ["N", 0.0, 0.0, 0.0704], ["N", 0.1667, 0.3333, 0.0704], ["N", 0.3333, 0.6667, 0.0704], ["N", 0.3333, 0.1667, 0.0704], ["N", 0.5, 0.5, 0.0704], ["N", 0.6667, 0.8333, 0.0704], ["N", 0.5, 0.0, 0.0704], ["N", 0.6667, 0.3333, 0.0704], ["N", 0.8333, 0.6667, 0.0704], ["N", 0.8333, 0.1667, 0.0704], ["Ga", 0.0, 0.5, 0.1129], ["Ga", 0.1667, 0.8333, 0.1129], ["Ga", 0.0, 0.0, 0.1129], ["Ga", 0.1667, 0.3333, 0.1129], ["Ga", 0.3333, 0.6667, 0.1129], ["Ga", 0.3333, 0.1667, 0.1129], ["Ga", 0.5, 0.5, 0.1129], ["Ga", 0.6667, 0.8333, 0.1129], ["Ga", 0.5, 0.0, 0.1129], ["Ga", 0.6667, 0.3333, 0.1129], ["Ga", 0.8333, 0.6667, 0.1129], ["Ga", 0.8333, 0.1667, 0.1129], ["N", 0.1667, 0.6667, 0.1269], ["N", 0.3333, 1.0, 0.1269], ["N", 0.1667, 0.1667, 0.1269], ["N", 0.3333, 0.5, 0.1269], ["N", 0.5, 0.8333, 0.1269], ["N", 0.5, 0.3333, 0.1269], ["N", 0.6667, 0.6667, 0.1269], ["N", 0.8333, 1.0, 0.1269], ["N", 0.6667, 0.1667, 0.1269], ["N", 0.8333, 0.5, 0.1269], ["N", 0.0, 0.8333, 0.1269], ["N", 1.0, 0.3333, 0.1269], ["Ga", 0.1667, 0.6667, 0.1694], ["Ga", 0.3333, 1.0, 0.1694], ["Ga", 0.1667, 0.1667, 0.1694], ["Ga", 0.3333, 0.5, 0.1694], ["Ga", 0.5, 0.8333, 0.1694], ["Ga", 0.5, 0.3333, 0.1694], ["Ga", 0.6667, 0.6667, 0.1694], ["Ga", 0.8333, 1.0, 0.1694], ["Ga", 0.6667, 0.1667, 0.1694], ["Ga", 0.8333, 0.5, 0.1694], ["Ga", 0.0, 0.8333, 0.1694], ["Ga", 1.0, 0.3333, 0.1694], ["N", 0.0, 0.5, 0.1833], ["N", 0.1667, 0.8333, 0.1833], ["N", 0.0, 0.0, 0.1833], ["N", 0.1667, 0.3333, 0.1833], ["N", 0.3333, 0.6667, 0.1833], ["N", 0.3333, 0.1667, 0.1833], ["N", 0.5, 0.5, 0.1833], ["N", 0.6667, 0.8333, 0.1833], ["N", 0.5, 0.0, 0.1833], ["N", 0.6667, 0.3333, 0.1833], ["N", 0.8333, 0.6667, 0.1833], ["N", 0.8333, 0.1667, 0.1833], ["Ga", 0.0, 0.5, 0.2259], ["Ga", 0.1667, 0.8333, 0.2259], ["Ga", 0.0, 0.0, 0.2259], ["Ga", 0.1667, 0.3333, 0.2259], ["Ga", 0.3333, 0.6667, 0.2259], ["Ga", 0.3333, 0.1667, 0.2259], ["Ga", 0.5, 0.5, 0.2259], ["Ga", 0.6667, 0.8333, 0.2259], ["Ga", 0.5, 0.0, 0.2259], ["Ga", 0.6667, 0.3333, 0.2259], ["Ga", 0.8333, 0.6667, 0.2259], ["Ga", 0.8333, 0.1667, 0.2259], ["N", 0.1667, 0.6667, 0.2398], ["N", 0.3333, 1.0, 0.2398], ["N", 0.1667, 0.1667, 0.2398], ["N", 0.3333, 0.5, 0.2398], ["N", 0.5, 0.8333, 0.2398], ["N", 0.5, 0.3333, 0.2398], ["N", 0.6667, 0.6667, 0.2398], ["N", 0.8333, 1.0, 0.2398], ["N", 0.6667, 0.1667, 0.2398], ["N", 0.8333, 0.5, 0.2398], ["N", 0.0, 0.8333, 0.2398], ["N", 1.0, 0.3333, 0.2398], ["H", 0.3333, 1.0, 0.262], ["H", 0.1667, 0.1667, 0.262], ["H", 0.3333, 0.5, 0.262], ["H", 0.5, 0.8333, 0.262], ["H", 0.6667, 0.6667, 0.262], ["H", 0.6667, 0.1667, 0.262], ["H", 0.8333, 0.5, 0.262], ["H", 0.0, 0.8333, 0.262], ["H", 1.0, 0.3333, 0.262], ["Si", 0.6498, 0.6462, 0.6634], ["O", 0.4585, 0.5915, 0.806], ["Si", 0.477, 0.4815, 0.7103], ["O", 0.3592, 0.808, 0.9362], ["N", 0.6048, 0.9359, 0.9048], ["O", 0.7292, 0.2989, 0.6511], ["O", 0.089, 0.0367, 0.7138], ["O", 0.1973, 0.5248, 0.9139], ["O", 0.9944, 0.2749, 0.774], ["Si", 0.1293, 0.8647, 0.8211], ["O", 0.3213, 0.7617, 0.7538], ["O", 0.7214, 0.7242, 0.8244], ["O", 0.9913, 0.8718, 0.8312], ["Si", 0.625, 0.0865, 0.8861], ["O", 0.6168, 0.0113, 0.6621], ["O", 0.4763, 0.0686, 0.8755], ["Si", 0.6826, 0.2028, 0.947], ["Si", 0.3397, 0.5062, 0.6587], ["Si", 0.0105, 0.1335, 0.9333], ["O", 0.2493, 0.5054, 0.9704], ["O", 0.664, 0.6807, 0.7688], ["Si", 0.3172, 0.0267, 0.8734], ["O", 0.2727, 0.7065, 0.8667], ["O", 0.8446, 0.6978, 0.8726], ["O", 0.1133, 0.7028, 0.9094], ["O", 0.7808, 0.6432, 0.6499], ["Ti", 0.0679, 0.9378, 0.751], ["O", 0.5799, 0.604, 0.8789], ["O", 0.6917, 0.2956, 0.821], ["Si", 0.6799, 0.4969, 0.9499], ["O", 0.4277, 0.1963, 0.8116], ["O", 0.3573, 0.4165, 0.8488], ["O", 0.0548, 0.0832, 0.6593], ["O", 0.4597, 0.0125, 0.7795], ["Si", 0.1149, 0.0023, 0.6825], ["O", 0.8578, 0.3736, 0.6993], ["O", 0.2784, 0.8081, 0.6973], ["Si", 0.5704, 0.3307, 0.8236], ["O", 0.021, 0.0396, 0.9607], ["O", 0.6745, 0.2065, 0.9127], ["Si", 0.8324, 0.1563, 0.7698], ["O", 0.3725, 0.7883, 0.8114], ["O", 0.746, 0.1136, 0.7994], ["O", 0.0894, 0.2886, 0.8649], ["Si", 0.3155, 0.4675, 0.819], ["Ti", 0.7062, 0.8421, 0.7492], ["O", 0.326, 0.6375, 0.6497], ["O", 0.7484, 0.7886, 0.9154], ["O", 0.6533, 0.3616, 0.7373], ["N", 0.1972, 0.5157, 0.8271], ["Ti", 0.1956, 0.0489, 0.9412], ["Si", 0.1787, 0.4357, 0.7171], ["Si", 0.1354, 0.2653, 0.7716], ["Si", 0.767, 0.2054, 0.8289], ["Si", 0.724, 0.653, 0.8969], ["O", 0.0246, 0.488, 0.8718], ["Si", 0.6151, 0.6164, 0.8004], ["O", 0.821, 0.6216, 0.9633], ["O", 0.3866, 0.1746, 0.7552], ["O", 0.3304, 0.1824, 0.9616], ["Si", 0.2087, 0.7329, 0.7288], ["O", 0.1063, 0.7899, 0.7369], ["N", 0.4853, 0.1388, 0.6371], ["Si", 0.2387, 0.6861, 0.831], ["O", 0.996, 0.5079, 0.6491], ["O", 0.5413, 0.4895, 0.9622], ["O", 0.3828, 0.3655, 0.9002], ["Si", 0.8435, 0.8048, 0.8479], ["O", 0.212, 0.3587, 0.648], ["N", 0.4962, 0.5257, 0.6486], ["O", 0.5456, 0.0424, 0.9573], ["O", 0.338, 0.4967, 0.697], ["Si", 0.9859, 0.1714, 0.6758], ["Si", 0.5884, 0.1471, 0.6646], ["Si", 0.0559, 0.397, 0.8479], ["O", 0.6226, 0.8475, 0.7112], ["O", 0.2157, 0.3785, 0.745], ["Si", 0.2226, 0.8695, 0.6724], ["O", 0.7696, 0.2151, 0.7452], ["Ti", 0.2146, 0.2467, 0.8819], ["O", 0.4477, 0.3243, 0.7027], ["O", 0.2656, 0.971, 0.9083], ["O", 0.9192, 0.2398, 0.6523], ["Si", 0.3616, 0.0814, 0.7856], ["O", 0.5723, 0.8531, 0.771], ["N", 0.7341, 0.1224, 0.8598], ["O", 0.8436, 0.0462, 0.6887], ["O", 0.93, 0.3248, 0.8261], ["O", 0.5974, 0.1728, 0.6991], ["N", 0.1931, 0.9542, 0.7897], ["O", 0.2416, 0.3309, 0.7986], ["O", 0.0689, 0.3025, 0.6975], ["Si", 0.1538, 0.6064, 0.89], ["O", 0.0187, 0.5017, 0.9579], ["Si", 0.4326, 0.8538, 0.7794], ["O", 0.2767, 0.0402, 0.6762], ["Si", 0.1283, 0.4594, 0.9452], ["O", 0.1044, 0.1122, 0.7662], ["O", 0.0663, 0.291, 0.9445], ["Si", 0.7568, 0.9253, 0.8988], ["O", 0.699, 0.517, 0.9152], ["O", 0.2778, 0.1428, 0.8647], ["O", 0.0569, 0.8384, 0.6722], ["O", 0.5946, 0.8282, 0.96], ["O", 0.2388, 0.9145, 0.8486], ["Si", 0.2253, 0.8289, 0.9292], ["Si", 0.5302, 0.8951, 0.9384], ["O", 0.1492, 0.5625, 0.7199], ["Si", 0.6828, 0.9304, 0.6819], ["O", 0.8267, 0.0241, 0.7547], ["Si", 0.4789, 0.4412, 0.8721], ["O", 0.6047, 0.4648, 0.8035], ["O", 0.6656, 0.3365, 0.9602], ["O", 0.5609, 0.3701, 0.8574], ["O", 0.8911, 0.8426, 0.7494], ["O", 0.8632, 0.0632, 0.9174], ["O", 0.1065, 0.7044, 0.8202], ["O", 0.8117, 0.2051, 0.9626], ["N", 0.1663, 0.8747, 0.958], ["O", 0.6204, 0.612, 0.698], ["Si", 0.4881, 0.3126, 0.7378], ["O", 0.6753, 0.8128, 0.656], ["Si", 0.7224, 0.2823, 0.721], ["Si", 0.8881, 0.3699, 0.6652], ["O", 0.4801, 0.4564, 0.7449], ["O", 0.8117, 0.9136, 0.8663], ["O", 0.2607, 0.8359, 0.6412], ["N", 0.1262, 0.1214, 0.9118]]}, "structure_after_r2scan": {"lattice_angstrom": [[9.567, 5.524, 0.0], [-9.567, 5.524, 0.0], [0.0, 0.0, 45.992]], "sites_fractional": [["Ga", 0.9998, 0.4947, 0.6112], ["Ga", 0.1694, 0.8262, 0.6076], ["Ga", 0.0055, 0.9988, 0.6094], ["Ga", 0.1726, 0.3285, 0.6081], ["Ga", 0.3271, 0.6616, 0.6109], ["Ga", 0.3531, 0.1587, 0.6117], ["Ga", 0.4987, 0.4957, 0.6077], ["Ga", 0.6638, 0.8283, 0.6107], ["Ga", 0.4945, 0.0036, 0.6102], ["Ga", 0.6578, 0.3097, 0.6131], ["Ga", 0.8258, 0.6553, 0.6117], ["Ga", 0.8425, 0.1671, 0.6097], ["N", 0.162, 0.6564, 0.595], ["N", 0.3284, 0.9914, 0.5928], ["N", 0.1768, 0.1607, 0.597], ["N", 0.3339, 0.499, 0.5943], ["N", 0.4981, 0.8327, 0.5989], ["N", 0.5046, 0.3321, 0.5959], ["N", 0.667, 0.6671, 0.5956], ["N", 0.8345, 0.9949, 0.598], ["N", 0.6755, 0.1586, 0.5952], ["N", 0.8275, 0.4889, 0.5984], ["N", 0.9969, 0.8255, 0.5984], ["N", 0.0056, 0.3308, 0.5957], ["Ga", 0.166, 0.6644, 0.5533], ["Ga", 0.333, 1.0, 0.5521], ["Ga", 0.1696, 0.1662, 0.5541], ["Ga", 0.3334, 0.5004, 0.553], ["Ga", 0.4992, 0.8336, 0.5547], ["Ga", 0.5008, 0.3328, 0.5538], ["Ga", 0.6669, 0.6668, 0.5535], ["Ga", 0.8328, 0.9996, 0.554], ["Ga", 0.6679, 0.1664, 0.5536], ["Ga", 0.8319, 0.4976, 0.5551], ["Ga", 0.9993, 0.8316, 0.5543], ["Ga", 0.0008, 0.3338, 0.5536], ["N", 0.0, 0.5, 0.5397], ["N", 0.1667, 0.8333, 0.5397], ["N", 0.0, 0.0, 0.5397], ["N", 0.1667, 0.3333, 0.5397], ["N", 0.3333, 0.6667, 0.5397], ["N", 0.3333, 0.1667, 0.5397], ["N", 0.5, 0.5, 0.5397], ["N", 0.6667, 0.8333, 0.5397], ["N", 0.5, 0.0, 0.5397], ["N", 0.6667, 0.3333, 0.5397], ["N", 0.8333, 0.6667, 0.5397], ["N", 0.8333, 0.1667, 0.5397], ["Ga", 0.0, 0.5, 0.4971], ["Ga", 0.1667, 0.8333, 0.4971], ["Ga", 0.0, 0.0, 0.4971], ["Ga", 0.1667, 0.3333, 0.4971], ["Ga", 0.3333, 0.6667, 0.4971], ["Ga", 0.3333, 0.1667, 0.4971], ["Ga", 0.5, 0.5, 0.4971], ["Ga", 0.6667, 0.8333, 0.4971], ["Ga", 0.5, 0.0, 0.4971], ["Ga", 0.6667, 0.3333, 0.4971], ["Ga", 0.8333, 0.6667, 0.4971], ["Ga", 0.8333, 0.1667, 0.4971], ["N", 0.1667, 0.6667, 0.4832], ["N", 0.3333, 1.0, 0.4832], ["N", 0.1667, 0.1667, 0.4832], ["N", 0.3333, 0.5, 0.4832], ["N", 0.5, 0.8333, 0.4832], ["N", 0.5, 0.3333, 0.4832], ["N", 0.6667, 0.6667, 0.4832], ["N", 0.8333, 1.0, 0.4832], ["N", 0.6667, 0.1667, 0.4832], ["N", 0.8333, 0.5, 0.4832], ["N", 0.0, 0.8333, 0.4832], ["N", 1.0, 0.3333, 0.4832], ["Ga", 0.1667, 0.6667, 0.4406], ["Ga", 0.3333, 1.0, 0.4406], ["Ga", 0.1667, 0.1667, 0.4406], ["Ga", 0.3333, 0.5, 0.4406], ["Ga", 0.5, 0.8333, 0.4406], ["Ga", 0.5, 0.3333, 0.4406], ["Ga", 0.6667, 0.6667, 0.4406], ["Ga", 0.8333, 1.0, 0.4406], ["Ga", 0.6667, 0.1667, 0.4406], ["Ga", 0.8333, 0.5, 0.4406], ["Ga", 0.0, 0.8333, 0.4406], ["Ga", 1.0, 0.3333, 0.4406], ["N", 0.0, 0.5, 0.4267], ["N", 0.1667, 0.8333, 0.4267], ["N", 0.0, 0.0, 0.4267], ["N", 0.1667, 0.3333, 0.4267], ["N", 0.3333, 0.6667, 0.4267], ["N", 0.3333, 0.1667, 0.4267], ["N", 0.5, 0.5, 0.4267], ["N", 0.6667, 0.8333, 0.4267], ["N", 0.5, 0.0, 0.4267], ["N", 0.6667, 0.3333, 0.4267], ["N", 0.8333, 0.6667, 0.4267], ["N", 0.8333, 0.1667, 0.4267], ["Ga", 0.0, 0.5, 0.3842], ["Ga", 0.1667, 0.8333, 0.3842], ["Ga", 0.0, 0.0, 0.3842], ["Ga", 0.1667, 0.3333, 0.3842], ["Ga", 0.3333, 0.6667, 0.3842], ["Ga", 0.3333, 0.1667, 0.3842], ["Ga", 0.5, 0.5, 0.3842], ["Ga", 0.6667, 0.8333, 0.3842], ["Ga", 0.5, 0.0, 0.3842], ["Ga", 0.6667, 0.3333, 0.3842], ["Ga", 0.8333, 0.6667, 0.3842], ["Ga", 0.8333, 0.1667, 0.3842], ["N", 0.1667, 0.6667, 0.3703], ["N", 0.3333, 1.0, 0.3703], ["N", 0.1667, 0.1667, 0.3703], ["N", 0.3333, 0.5, 0.3703], ["N", 0.5, 0.8333, 0.3703], ["N", 0.5, 0.3333, 0.3703], ["N", 0.6667, 0.6667, 0.3703], ["N", 0.8333, 1.0, 0.3703], ["N", 0.6667, 0.1667, 0.3703], ["N", 0.8333, 0.5, 0.3703], ["N", 0.0, 0.8333, 0.3703], ["N", 1.0, 0.3333, 0.3703], ["H", 0.3333, 1.0, 0.3481], ["H", 0.1667, 0.1667, 0.3481], ["H", 0.3333, 0.5, 0.3481], ["H", 0.5, 0.8333, 0.3481], ["H", 0.6667, 0.6667, 0.3481], ["H", 0.6667, 0.1667, 0.3481], ["H", 0.8333, 0.5, 0.3481], ["H", 0.0, 0.8333, 0.3481], ["H", 1.0, 0.3333, 0.3481], ["Ga", 0.9966, 0.4997, 0.9975], ["Ga", 0.1636, 0.835, 0.9974], ["Ga", 0.9959, 0.0049, 0.0001], ["Ga", 0.1755, 0.3488, 0.0012], ["Ga", 0.3228, 0.6506, 0.0002], ["Ga", 0.3331, 0.1705, 0.0013], ["Ga", 0.5046, 0.502, 0.0009], ["Ga", 0.6558, 0.8327, 0.9982], ["Ga", 0.4969, 0.0018, 0.0007], ["Ga", 0.6657, 0.3359, 0.0029], ["Ga", 0.833, 0.6687, 0.0006], ["Ga", 0.8309, 0.173, 0.9998], ["N", 0.1634, 0.667, 0.0124], ["N", 0.3309, 0.0008, 0.0136], ["N", 0.1648, 0.1734, 0.0134], ["N", 0.3447, 0.5028, 0.0173], ["N", 0.4876, 0.8294, 0.0132], ["N", 0.4998, 0.3333, 0.0153], ["N", 0.6681, 0.6746, 0.0138], ["N", 0.8259, 0.0015, 0.0122], ["N", 0.6621, 0.1669, 0.0149], ["N", 0.8347, 0.5001, 0.0145], ["N", 0.9989, 0.8381, 0.0133], ["N", 0.0007, 0.3356, 0.0137], ["Ga", 0.1661, 0.667, 0.0554], ["Ga", 0.3328, 0.9995, 0.0561], ["Ga", 0.1664, 0.168, 0.0562], ["Ga", 0.3351, 0.5005, 0.0581], ["Ga", 0.498, 0.8323, 0.056], ["Ga", 0.4997, 0.3335, 0.0572], ["Ga", 0.6668, 0.6681, 0.0561], ["Ga", 0.8318, 0.9998, 0.0556], ["Ga", 0.6659, 0.1665, 0.057], ["Ga", 0.8346, 0.5003, 0.0566], ["Ga", 0.0001, 0.8338, 0.0559], ["Ga", 0.0001, 0.3341, 0.0561], ["N", 0.0, 0.5, 0.0704], ["N", 0.1667, 0.8333, 0.0704], ["N", 0.0, 0.0, 0.0704], ["N", 0.1667, 0.3333, 0.0704], ["N", 0.3333, 0.6667, 0.0704], ["N", 0.3333, 0.1667, 0.0704], ["N", 0.5, 0.5, 0.0704], ["N", 0.6667, 0.8333, 0.0704], ["N", 0.5, 0.0, 0.0704], ["N", 0.6667, 0.3333, 0.0704], ["N", 0.8333, 0.6667, 0.0704], ["N", 0.8333, 0.1667, 0.0704], ["Ga", 0.0, 0.5, 0.1129], ["Ga", 0.1667, 0.8333, 0.1129], ["Ga", 0.0, 0.0, 0.1129], ["Ga", 0.1667, 0.3333, 0.1129], ["Ga", 0.3333, 0.6667, 0.1129], ["Ga", 0.3333, 0.1667, 0.1129], ["Ga", 0.5, 0.5, 0.1129], ["Ga", 0.6667, 0.8333, 0.1129], ["Ga", 0.5, 0.0, 0.1129], ["Ga", 0.6667, 0.3333, 0.1129], ["Ga", 0.8333, 0.6667, 0.1129], ["Ga", 0.8333, 0.1667, 0.1129], ["N", 0.1667, 0.6667, 0.1269], ["N", 0.3333, 1.0, 0.1269], ["N", 0.1667, 0.1667, 0.1269], ["N", 0.3333, 0.5, 0.1269], ["N", 0.5, 0.8333, 0.1269], ["N", 0.5, 0.3333, 0.1269], ["N", 0.6667, 0.6667, 0.1269], ["N", 0.8333, 1.0, 0.1269], ["N", 0.6667, 0.1667, 0.1269], ["N", 0.8333, 0.5, 0.1269], ["N", 0.0, 0.8333, 0.1269], ["N", 1.0, 0.3333, 0.1269], ["Ga", 0.1667, 0.6667, 0.1694], ["Ga", 0.3333, 1.0, 0.1694], ["Ga", 0.1667, 0.1667, 0.1694], ["Ga", 0.3333, 0.5, 0.1694], ["Ga", 0.5, 0.8333, 0.1694], ["Ga", 0.5, 0.3333, 0.1694], ["Ga", 0.6667, 0.6667, 0.1694], ["Ga", 0.8333, 1.0, 0.1694], ["Ga", 0.6667, 0.1667, 0.1694], ["Ga", 0.8333, 0.5, 0.1694], ["Ga", 0.0, 0.8333, 0.1694], ["Ga", 1.0, 0.3333, 0.1694], ["N", 0.0, 0.5, 0.1833], ["N", 0.1667, 0.8333, 0.1833], ["N", 0.0, 0.0, 0.1833], ["N", 0.1667, 0.3333, 0.1833], ["N", 0.3333, 0.6667, 0.1833], ["N", 0.3333, 0.1667, 0.1833], ["N", 0.5, 0.5, 0.1833], ["N", 0.6667, 0.8333, 0.1833], ["N", 0.5, 0.0, 0.1833], ["N", 0.6667, 0.3333, 0.1833], ["N", 0.8333, 0.6667, 0.1833], ["N", 0.8333, 0.1667, 0.1833], ["Ga", 0.0, 0.5, 0.2259], ["Ga", 0.1667, 0.8333, 0.2259], ["Ga", 0.0, 0.0, 0.2259], ["Ga", 0.1667, 0.3333, 0.2259], ["Ga", 0.3333, 0.6667, 0.2259], ["Ga", 0.3333, 0.1667, 0.2259], ["Ga", 0.5, 0.5, 0.2259], ["Ga", 0.6667, 0.8333, 0.2259], ["Ga", 0.5, 0.0, 0.2259], ["Ga", 0.6667, 0.3333, 0.2259], ["Ga", 0.8333, 0.6667, 0.2259], ["Ga", 0.8333, 0.1667, 0.2259], ["N", 0.1667, 0.6667, 0.2398], ["N", 0.3333, 1.0, 0.2398], ["N", 0.1667, 0.1667, 0.2398], ["N", 0.3333, 0.5, 0.2398], ["N", 0.5, 0.8333, 0.2398], ["N", 0.5, 0.3333, 0.2398], ["N", 0.6667, 0.6667, 0.2398], ["N", 0.8333, 1.0, 0.2398], ["N", 0.6667, 0.1667, 0.2398], ["N", 0.8333, 0.5, 0.2398], ["N", 0.0, 0.8333, 0.2398], ["N", 1.0, 0.3333, 0.2398], ["H", 0.3333, 1.0, 0.262], ["H", 0.1667, 0.1667, 0.262], ["H", 0.3333, 0.5, 0.262], ["H", 0.5, 0.8333, 0.262], ["H", 0.6667, 0.6667, 0.262], ["H", 0.6667, 0.1667, 0.262], ["H", 0.8333, 0.5, 0.262], ["H", 0.0, 0.8333, 0.262], ["H", 1.0, 0.3333, 0.262], ["Si", 0.64, 0.6309, 0.6638], ["O", 0.454, 0.5515, 0.8043], ["Si", 0.461, 0.4541, 0.7094], ["O", 0.353, 0.794, 0.9397], ["N", 0.5879, 0.9343, 0.9056], ["O", 0.7368, 0.2783, 0.6531], ["O", 0.0709, 0.0961, 0.6985], ["O", 0.1835, 0.5007, 0.9137], ["O", 0.9811, 0.232, 0.7759], ["Si", 0.1281, 0.8383, 0.8229], ["O", 0.3148, 0.7504, 0.7544], ["O", 0.7189, 0.7088, 0.8195], ["O", 0.9869, 0.842, 0.83], ["Si", 0.6093, 0.079, 0.8872], ["O", 0.5969, 0.988, 0.6626], ["O", 0.4727, 0.0723, 0.8728], ["Si", 0.6713, 0.2005, 0.9463], ["Si", 0.3302, 0.487, 0.6578], ["Si", 0.9989, 0.1178, 0.9316], ["O", 0.2398, 0.4952, 0.9702], ["O", 0.6463, 0.6426, 0.7644], ["Si", 0.3081, 0.0085, 0.8735], ["O", 0.2728, 0.6756, 0.8657], ["O", 0.8216, 0.6832, 0.8706], ["O", 0.1175, 0.6906, 0.9079], ["O", 0.7745, 0.6341, 0.6504], ["Ti", 0.0659, 0.9104, 0.7591], ["O", 0.5544, 0.5872, 0.8744], ["O", 0.6735, 0.2459, 0.8248], ["Si", 0.6673, 0.4987, 0.9487], ["O", 0.4264, 0.1867, 0.81], ["O", 0.3411, 0.3773, 0.8461], ["O", 0.0134, 0.0362, 0.6502], ["O", 0.4593, 0.9917, 0.7823], ["Si", 0.0973, 1.0, 0.6763], ["O", 0.8466, 0.3567, 0.7017], ["O", 0.2813, 0.8221, 0.6991], ["Si", 0.5741, 0.3105, 0.823], ["O", 0.0064, 0.0214, 0.9595], ["O", 0.6614, 0.2059, 0.912], ["Si", 0.8175, 0.1241, 0.7705], ["O", 0.3737, 0.7601, 0.8116], ["O", 0.739, 0.0723, 0.8014], ["O", 0.0811, 0.27, 0.8659], ["Si", 0.3051, 0.4318, 0.8159], ["Ti", 0.6938, 0.815, 0.7487], ["O", 0.312, 0.6169, 0.6497], ["O", 0.7218, 0.7972, 0.9073], ["O", 0.6399, 0.3418, 0.738], ["N", 0.1892, 0.4844, 0.8249], ["Ti", 0.1862, 0.0338, 0.9413], ["Si", 0.164, 0.4289, 0.7142], ["Si", 0.125, 0.2388, 0.7674], ["Si", 0.7581, 0.163, 0.8309], ["Si", 0.6986, 0.6543, 0.8934], ["O", 0.0207, 0.472, 0.87], ["Si", 0.6138, 0.5877, 0.7973], ["O", 0.8094, 0.619, 0.9628], ["O", 0.3808, 0.1415, 0.7537], ["O", 0.3193, 0.1669, 0.9617], ["Si", 0.2081, 0.7303, 0.7288], ["O", 0.1005, 0.7804, 0.738], ["N", 0.4892, 0.139, 0.638], ["Si", 0.2373, 0.6559, 0.8302], ["O", 0.9959, 0.4844, 0.6513], ["O", 0.5288, 0.4868, 0.9624], ["O", 0.3786, 0.3431, 0.8977], ["Si", 0.8356, 0.7889, 0.8443], ["O", 0.2071, 0.3357, 0.6476], ["N", 0.4884, 0.511, 0.6485], ["O", 0.5374, 0.0389, 0.9576], ["O", 0.324, 0.4739, 0.6961], ["Si", 0.9783, 0.144, 0.6771], ["Si", 0.5899, 0.1366, 0.6656], ["Si", 0.0494, 0.3743, 0.8471], ["O", 0.6085, 0.8232, 0.7112], ["O", 0.1848, 0.3606, 0.7421], ["Si", 0.2116, 0.8679, 0.6741], ["O", 0.7554, 0.199, 0.7495], ["Ti", 0.2073, 0.2256, 0.8806], ["O", 0.4408, 0.3006, 0.7011], ["O", 0.2689, 0.9595, 0.9089], ["O", 0.9142, 0.2105, 0.651], ["Si", 0.3628, 0.0638, 0.7859], ["O", 0.5648, 0.8253, 0.7712], ["N", 0.7249, 0.0826, 0.8637], ["O", 0.8239, 0.0319, 0.6889], ["O", 0.9165, 0.2895, 0.8277], ["O", 0.5923, 0.1512, 0.7006], ["N", 0.194, 0.9397, 0.7928], ["O", 0.2327, 0.2991, 0.7943], ["O", 0.0416, 0.3124, 0.6924], ["Si", 0.1496, 0.5863, 0.8891], ["O", 0.0103, 0.4891, 0.9578], ["Si", 0.4292, 0.8326, 0.7802], ["O", 0.2599, 0.0396, 0.673], ["Si", 0.1164, 0.4413, 0.9453], ["O", 0.1135, 0.0972, 0.756], ["O", 0.0558, 0.2721, 0.9464], ["Si", 0.7469, 0.9457, 0.8892], ["O", 0.6798, 0.5267, 0.9145], ["O", 0.2547, 0.1106, 0.8628], ["O", 0.0448, 0.8324, 0.6782], ["O", 0.5982, 0.83, 0.9605], ["O", 0.2307, 0.8824, 0.8513], ["Si", 0.221, 0.8136, 0.9294], ["Si", 0.5256, 0.8891, 0.9392], ["O", 0.1505, 0.5651, 0.7177], ["Si", 0.6666, 0.911, 0.6821], ["O", 0.8102, 0.0011, 0.7511], ["Si", 0.4694, 0.4217, 0.8692], ["O", 0.6243, 0.4462, 0.802], ["O", 0.6563, 0.3362, 0.9594], ["O", 0.5615, 0.3599, 0.8557], ["O", 0.8897, 0.829, 0.7591], ["O", 0.8613, 0.0628, 0.9129], ["O", 0.1096, 0.6815, 0.8196], ["O", 0.8008, 0.2031, 0.9619], ["N", 0.155, 0.8573, 0.9574], ["O", 0.6058, 0.5885, 0.6984], ["Si", 0.4734, 0.2844, 0.7366], ["O", 0.6641, 0.7965, 0.6564], ["Si", 0.714, 0.2631, 0.7231], ["Si", 0.8984, 0.3444, 0.6688], ["O", 0.4487, 0.4181, 0.7439], ["O", 0.8162, 0.9116, 0.8594], ["O", 0.2394, 0.8234, 0.6433], ["N", 0.1214, 0.1078, 0.9119]]}, "definitions": "The barrier for holes is the channel's valence edge less the insulator's, and that for electrons is the insulator's conduction edge less the channel's. By our own rule, the glass's valence edge passes over one filled level for every 20 anions, which in oxides usually puts it 0.2 to 0.7 eV under the highest, and with nitrogen can put it further. Its conduction edge passes over up to as many empty levels that are spread over fewer than ten atoms.", "run_times": ["r²SCAN and HSE06 on the channel's crystal (4 atoms): 11 s on 16 vCPUs (Intel Xeon).", "melt, quench and vibrations of the glass with PET-MAD, 6 runs (116 atoms): 2,760 to 3,113 s each on 4 vCPUs (AMD EPYC).", "r²SCAN relaxation of the glass in the DFT code, 6 runs (116 atoms): 142 to 260 s each on 16 vCPUs (AMD EPYC).", "levels of the glass in the DFT code, once with HSE06 and twice with dielectric-dependent PBE0, 6 runs (116 atoms): 180 to 379 s each on 16 vCPUs (AMD EPYC, Intel Xeon).", "melt and quench of the insulator on the channel with PET-MAD, 10 runs (296 atoms): 544 to 1,704 s each on 16 vCPUs (AMD EPYC, Intel Xeon).", "r²SCAN relaxation of the stack in the DFT code, 10 runs (386 atoms): 368 to 1,121 s each on 16 vCPUs (AMD EPYC, Intel Xeon)."]}